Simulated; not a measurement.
{"formula": "Hf3TiFe4", "space_group": "P4/mmm", "property": "magnetocrystalline anisotropy and orbital moments", "method": {"name": "r²SCAN with spin–orbit coupling, in the projected form, by second variation, summed by tetrahedra", "program": "dft", "known_error": "On 20 ferromagnetic metals in our tests, given their measured structures and orders, it had the measured easy direction for 16 and the anisotropy constant within a factor of two for 10, but another order can reverse its sign. r²SCAN has no unique form for spins that can tilt. On 60 random magnets with small cells, in the DFT code but with smearing, older PAW data and coarser k-meshes, the spin–orbit part in its multicollinear form, which we trust less, differed from the projected form's by a median of 21%, and had the other sign for 6. In the projected form, second variation came within 10% of self-consistent runs for 56 of the 58 of those that had both."}, "notes": ["With so heavy an element, second variation can be a third off a self-consistent result.", "The anisotropy is for 0 K, and includes the dipolar energy. We haven't tested the orbital moments against measurements.", "The remaining notes are on the crystal's structure and ground state.", "r²SCAN puts the magnetic metals Cr, Fe and Co too low in energy beside many of their compounds, so one that has been made can seem unstable, most of all where that element is among its competing phases.", "r²SCAN can give a metal moments that are too large, or that the real one lacks, and can choose the wrong order."], "values": {"anisotropy_constant_MJ_per_m3": 0.94, "anisotropy_energy_meV_per_magnetic_atom": 0.35, "easy_axis": "c", "direction_is_clear_of_the_k_point_error": true, "orbital_moments_μB": {"spins along c": {"Hf2": -0.012, "Fe1": -0.006, "Fe2": 0.012}, "spins along a": {"Hf2": -0.009, "Fe1": 0.002, "Fe2": 0.01}}}, "structure": {"cell": {"a": 3.095, "c": 12.302}, "sites": [["Hf", "1a", 0, 0, 0], ["Hf", "2g", 0, 0, 0.2557], ["Ti", "1b", 0, 0, 0.5], ["Fe", "2h", 0.5, 0.5, 0.127], ["Fe", "2h", 0.5, 0.5, 0.3831]], "relaxed_in": "r²SCAN", "starting_structure": "a calculated one from the Alexandria database"}, "ground_state": {"method": "r²SCAN", "program": "dft", "energy_above_hull_meV_per_atom": 72, "magnetic_order": "antiferromagnetic"}, "notes_on_the_results": {"notes": ["In the calculated order, spins are opposed in all of the Fe2–Fe2 pairs at 2.88 Å and in none at 3.10 Å. An element's sites are numbered as they come in the structure. The real crystal's pattern can be another.", "Spin–orbit coupling is added to the collinear state by second variation. In r²SCAN the spin moments within atomic spheres are Hf2 ±0.10, Fe1 ±0.28, Fe2 ±1.09 μB.", "The easy axis is c. Spins at right angles to it, along a, cost 0.347 meV per magnetic atom more, so K = 0.94 MJ/m³, to within about 0.07 from the k-points and how they are summed.", "In meV per magnetic atom, the energy along a less that along c is made of +0.351 from spin–orbit coupling in second variation with smearing, +0.005 from removing the smearing and −0.009 from the dipolar fields between the atoms (without a sample's shape). Half the change in each element's spin–orbit energy is Hf +0.323, Ti −0.028, Fe +0.026. That splits what two elements cause together equally between them, and would add up to the first part if second order were exact.", "Orbital moments are means over a site's atoms, projected on orthogonalised (Löwdin) atomic orbitals, in second variation, and positive where parallel to the atom's spin.", "The dipolar part is summed over the spin density of the run without spin–orbit coupling. It leaves out each atom's field on itself, taking an atom to be all the points that lie nearest to it. With touching spheres as the atoms, it would be −0.008 meV per magnetic atom, in place of −0.009.", "In its projected form, r²SCAN sees the spin density only along the direction that is being tested, so a tilt of the spins away from that direction has no exchange field.", "The finest k-mesh has 11,664 points. The directions' energies are summed on it by tetrahedra, which have no smearing but converge more slowly with the k-mesh. The density, the spin and orbital moments and the elements' shares have a Gaussian smearing of 0.1 eV. The PAW data and the cutoff, of 561 eV, are the defaults of the DFT code."]}, "run_times": {"this_property": ["r²SCAN single point (8 atoms, 432 k-points, spin-polarised): 2.7 min on 4 vCPUs (Intel Xeon).", "NumPy and SciPy, dipolar sum over the spin density: 8 s on 4 vCPUs (Intel Xeon).", "r²SCAN single point with force-theorem magnetic anisotropy, continued from the converged state, 2 runs (8 atoms, 432 k-points, spin-polarised): 17 min (3,456-point k-mesh for the non-self-consistent bands) and 36 min (11,664-point k-mesh for the non-self-consistent bands) on 4 vCPUs (Intel Xeon).", "Together these used 3.7 vCPU-hours."]}}